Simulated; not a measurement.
{"formula": "HgAsP", "space_group": "R3m", "property": "spin–orbit splittings at the band edges", "method": {"name": "r²SCAN with spin–orbit coupling", "program": "dft", "known_error": "In our tests on 11 semiconductors with no atom heavier than tellurium, r²SCAN's split-off energies were typically 5% under the measured ones (in Carrier and Wei, arXiv:cond-mat/0403409), while its gaps are usually too narrow, and its spin splittings have had only one test against measurement (Sakano et al., arXiv:1205.3005)."}, "notes": ["The bands, and so the gap, were made self-consistent with spin–orbit coupling, with no atom moved.", "Coordinates of k are in the reciprocal axes of the conventional cell.", "The remaining notes are on the crystal's structure and ground state.", "Without spin–orbit coupling, a narrow gap in r²SCAN+rVV10 of a compound of Sb, Te, Hg or Tl can be too wide as well as too narrow."], "values": {"r²SCAN_gap_without_the_coupling_eV": 0.61, "r²SCAN_gap_with_the_coupling_eV": 0.57, "valence_top_at": "Γ", "conduction_bottom_at": "near k = (0.33, 0, 1.18)", "valence_spin_splitting_meV": 0, "valence_spin_splitting_coefficient_α_eV_Å": "under 0.05", "conduction_spin_splitting_meV": 48}, "structure": {"cell": {"a": 3.413, "c": 22.104}, "sites": [["Hg", "3a", 0, 0, 0], ["As", "3a", 0, 0, 0.1948], ["P", "3a", 0, 0, 0.4689]], "relaxed_in": "r²SCAN+rVV10", "starting_structure": "a calculated one from the Alexandria database"}, "ground_state": {"method": "r²SCAN+rVV10", "program": "dft", "energy_above_hull_meV_per_atom": 63, "magnetic_order": "none"}, "notes_on_the_results": {"notes": ["Without the coupling, neither edge is a threefold level that lies clear of the other bands, so no split-off energy is given.", "Spins at the valence edge: the band's two branches lie within 1 meV of each other. Near Γ they have no splitting that is linear in k, or one with a coefficient under 0.05 eV Å. The fit gives about 0.006, which is too small to be resolved here.", "Spins at the conduction edge: the band's two branches lie 48 meV apart, with their spins along [1 1 0]. The edge is a valley away from the k-points at which time reversal makes them meet, so it has no linear coefficient. Of such points the band comes nearest to the edge at the zone-boundary point k = (0, 0.5, 1), 40 meV higher, near which its branches part by 2αk, with α of 0.20 eV Å along [1 0 0], 0.13 roughly along [1 3 1], and next to nothing at right angles to both.", "The remaining notes are on the crystal's structure and ground state.", "The crystal's relaxation began in space group Cm with 3 atoms in the primitive cell, and ended within 0.03 Å of the higher symmetry of space group R3m."]}, "run_times": {"this_property": ["r²SCAN single point, 2 runs (3 atoms): 11 s (147 k-points) and 16 s (540 k-points) on 4 vCPUs.", "r²SCAN single point with band energies, 3 runs (3 atoms, 288 k-points): from 5 s (bands at 80 k-points) to 12 s (bands at 418 k-points) on 4 vCPUs, summing to 23 s.", "r²SCAN+SOC single point with band energies (3 atoms, 192 k-points, with a search for the band edges over many further k-points): 26 s on 4 vCPUs (AMD EPYC).", "Together these used 5.1 vCPU-minutes."]}}